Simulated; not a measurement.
{"formula": "BaMgTe2O7", "space_group": "Ama2", "property": "surface energy and band edges", "of": {"face": "(0 1 1)", "terminations": ["O, with TeO2 at 0.20 Å beneath it as cut", "3 O, with TeO2 at 0.18 Å beneath it as cut"]}, "method": {"name": "r²SCAN on a slab", "program": "dft"}, "notes": ["The slab's two sides differ, so its energy and stress are their means, and any pair of numbers is in the order of the terminations.", "The slab is bare and stoichiometric. A learned potential (PET-OMat) chose its cut.", "The values leave out spin–orbit coupling.", "The remaining notes are on the crystal's structure and ground state.", "The gap in r²SCAN is typically 20 to 30% too narrow, by our tests."], "caution": "Some of these results are doubtful; see the notes after them.", "structure": {"cell": {"a": 5.579, "b": 15.279, "c": 7.324}, "sites": [["Ba", "4b", 0.25, 0.2088, 0], ["Mg", "4b", 0.25, 0.1175, 0.4856], ["Te", "4b", 0.25, 0.4221, 0.7383], ["Te", "4b", 0.25, 0.4263, 0.2553], ["O", "4a", 0, 0, 0.125], ["O", "4b", 0.25, 0.364, 0.4975], ["O", "4b", 0.25, 0.4857, 0.9641], ["O", "8c", 0.0057, 0.1439, 0.6879], ["O", "8c", 0.0061, 0.3444, 0.8089]], "relaxed_in": "r²SCAN", "starting_structure": "a measured one from the Crystallography Open Database", "slab": {"atoms": 66, "thickness_A": 19.8, "surface_cell": {"a": 5.58, "b": 8.47, "gamma": 90.0}}}, "values": {"mean_surface_energy_J_per_m2": null, "ionisation_energy_eV": null, "electron_affinity_eV": null}, "ground_state": {"method": "r²SCAN", "program": "dft", "energy_above_hull_meV_per_atom": 0, "magnetic_order": "none"}, "notes_on_the_results": {"notes": ["As cut, the slab has an electric field inside, from a polar cut or from charge that passes between its sides, and it wasn't relaxed. Another termination of this face needn't have one. Such a field tilts a slab's levels, and makes its energy depend on its thickness. So its figures are unreliable, and none is given as a value.", "The cut breaks 8.5 Ba–O (2.80 to 2.84 Å) and 4.2 Te–O (1.97 to 2.01 Å) bonds per nm², besides 4.2 Ba–O (3.60 Å) contacts, for the two new faces together."], "on_the_method": {"known_error": "None applies, since it gives no value."}}, "run_times": {"this_property": ["The learned potential PET-OMat, first guess at the structure, which DFT may not use (22 atoms): 9 s on 4 vCPUs (Intel Xeon).", "The learned potential PET-OMat, screening and relaxations of candidate slabs, 4 runs (at most 128 atoms): from 2.1 min (1 face) to 5.4 min (13 faces) on 16 vCPUs, summing to 14 min.", "r²SCAN relaxation in a fixed cell, 2 runs (9 k-points, cell with vacuum): 26 s (44 atoms, 6 steps) and 28 s (66 atoms, 2 steps) on 16 vCPUs (AMD EPYC).", "r²SCAN single point, 6 runs: from 31 s (22 atoms, 48 k-points) to 66 s (44 atoms, 12 k-points, cell with vacuum) on 4 vCPUs (AMD EPYC), summing to 4.2 min.", "r²SCAN single point, 13 runs: from 36 s (66 atoms, 12 k-points, cell with vacuum) to 7.7 min (110 atoms, 50 k-points, cell with vacuum) on 16 vCPUs (AMD EPYC), summing to 39 min.", "r²SCAN single point with band energies (66 atoms, 12 k-points, bands at 22 k-points, cell with vacuum): 95 s on 16 vCPUs (AMD EPYC).", "r²SCAN single point with band energies, 2 runs (22 atoms, bands at 1 k-point): 21 s (36 k-points) and 29 s (32 k-points) on 4 vCPUs (AMD EPYC).", "HSE06 single point with band energies (22 atoms, 36 k-points, bands at 1 k-point): 47 s on 16 vCPUs (AMD EPYC).", "HSE06 single point (44 atoms, 6 k-points, cell with vacuum): 11 min on 16 vCPUs (AMD EPYC).", "Together these used 18 vCPU-hours.", "These runs were for 6 cuts of its faces together."]}}